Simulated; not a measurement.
{"formula": "La4Ge3", "space_group": "I-43d", "property": "band gap", "method": {"name": "HSE06, without phonons or spin–orbit coupling", "program": "dft", "known_error": "In our tests HSE06 closed several narrow gaps, of up to 0.3 eV, and an optical one of 0.75 eV. A zero can also be false where the real crystal has a lower symmetry."}, "caution": "The crystal's structure or ground state is in some doubt; see the notes after the results.", "structure": {"cell": {"a": 9.393}, "sites": [["La", "16c", 0.0658, 0.0658, 0.0658], ["Ge", "12a", 0.375, 0, 0.25]], "relaxed_in": "r²SCAN", "starting_structure": "a calculated one from the Open Quantum Materials Database"}, "values": {"band_gap_eV": 0.0}, "ground_state": {"method": "r²SCAN", "program": "dft", "energy_above_hull_meV_per_atom": 0, "band_gap_eV": 0.0, "magnetic_order": "none"}, "notes_on_the_results": {"notes": ["The valence and conduction bands overlap, by at least 0.25 eV.", "The remaining notes are on the crystal's structure and ground state.", "The ground state's bands, in r²SCAN, touch or overlap only slightly, and that functional can close a real gap."]}, "run_times": {"this_property": ["HSE06 single point with band energies (14 atoms, 32 k-points, bands at 2 k-points): 1.8 min on 16 vCPUs (Intel Xeon)."]}}